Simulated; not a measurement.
{"formula": "ZrO2", "space_group": "P2_1/c", "property": "point defect", "of": {"defect": "Cd on Zr's site"}, "method": {"name": "DD-RSH-CAM supercell at one k-point, with the atoms relaxed from where r²SCAN left them after a search in PBEsol, and corrected for its size, with r²SCAN's changes of energy in a larger supercell of 144 atoms", "program": "VASP 6.6.1, with our DFT code for the band gap and the permittivities, and pydefect 0.10.1 for the correction", "known_error": "This sort of defect wasn't checked systematically, but donors' levels deeper than 0.1 eV were 0.4 eV from measured ones on average, and anion vacancies' 0.2 eV; those tests had no larger supercell and no relaxation in the hybrid. This method failed a later check on impurities of many sorts, though it would have passed without the cases in Ge. It missed 6 of 24 measured levels, and we allowed at most a fifth. With each missed one put at a band edge, it was off by 19% of the gap on average, and a guess of mid-gap by 28%. That leaves out 82 more, which it hadn't settled or hadn't been run for. Of the 17 in hosts other than Ge it missed 3, and was off by 14%, against that guess's 25%."}, "notes": ["Charges from +2 to −2 were calculated, in a supercell of 72 atoms whose images lie 9.6 Å apart. There, at one mean-value k-point, away from Γ, VASP relaxed 59 defect structures with PBEsol, and then, with r²SCAN, the best at each charge that the defect held. A relaxation stops, often at its first step in the second functional, once it is predicted to gain under 4 meV more in the first or 8 meV in the second, and that gain is counted. One that runs out of steps may have up to 50 meV left. The size correction (after Kumagai and Oba) uses a static permittivity of 17 to 23 by axis.", "The remaining notes are on the crystal's structure and ground state.", "The gap in r²SCAN is typically 20 to 30% too narrow, by our tests."], "caution": "Some of these results are doubtful; see the notes after them.", "values": {"host_band_gap_eV": 6.27, "stable_charges": null, "transition_levels": [{"charges": "+2/+1", "above_valence_band_eV": null, "below_conduction_band_eV": null}, {"charges": "+1/0", "above_valence_band_eV": null, "below_conduction_band_eV": null}, {"charges": "0/-2", "above_valence_band_eV": 1.93, "below_conduction_band_eV": 4.35}]}, "structure": {"cell": {"a": 5.154, "b": 5.225, "c": 5.332, "beta": 99.41}, "sites": [["Zr", "4e", 0.2239, 0.0422, 0.2903], ["O", "4e", 0.0503, 0.7427, 0.5222], ["O", "4e", 0.4313, 0.1674, 0.6551]], "relaxed_in": "r²SCAN", "starting_structure": "a measured one from the Crystallography Open Database"}, "ground_state": {"method": "r²SCAN", "program": "our DFT code", "energy_above_hull_meV_per_atom": 0, "magnetic_order": "none"}, "notes_on_the_results": {"notes": ["VASP then relaxed the perfect cell and six of the defect's structures in DD-RSH-CAM, on the same lattice. The perfect cell's atoms moved by up to 0.05 Å, which gained 0.12 eV, and the defect's structures were given the same moves beforehand. The valence-band top is the perfect cell's highest level, moved by r²SCAN's step from its k-point to the true top. The gap of 6.27 eV is DD-RSH-CAM's by our DFT code on r²SCAN's structure, plus the 0.11 eV by which relaxing widened it at the cell's k-point. DD-RSH-CAM's share of exact exchange falls from 100% at short range to 21% at long range, which is the inverse of the crystal's electronic permittivity, and is half way between at 0.3 Å. Where a band edge is made of d levels whose shell isn't full, DD-RSH-CAM's gap can be far too wide: by 1 to 3 eV in the monoxides from MnO to NiO (Liu et al., 2020, J. Phys.: Condens. Matter 32, 015502). In our tests it is 0.7 eV too wide in TiO₂, whose shell is empty, and in LiCoO₂, whose cobalt has no moment, it is 6.5 eV where HSE06 gives 4.2.", "The study in r²SCAN has these doubts. At a charge of +1, but for the move of the valence-band top to HSE06's, holes are bound hardly more deeply than in the perfect crystal, if at all, and may lie on the host. So that charge isn't counted. By this method a hole also traps itself in the perfect crystal, by 0.38 eV, so no more than the rest of its depth binds it to the defect. Whether a charge more positive than 0 is stable isn't known, since that turns on an energy that this method can't give. The hybrid started only from its structures, so a level beside a charge of +1 isn't settled here either.", "With r²SCAN, VASP also relaxed the states that are stable or nearly so in a larger supercell, of 144 atoms whose images lie 12.5 Å apart, and corrected them likewise. That changed their energies by +0.09 eV at +1, +0.07 eV at 0, −0.01 eV at −1 and +0.02 eV at −2. DD-RSH-CAM wasn't run in that cell, and its energies at those charges are given the same changes.", "As the Fermi level rises through the gap, the defect's charge seems to go from +2 to +1, then 0, then −2. (+2/+1) isn't settled, and came out 0.54 eV above the valence-band top and 5.73 eV below the conduction-band bottom. (+1/0) isn't settled, and came out 1.53 eV above the valence-band top and 4.75 eV below the conduction-band bottom. (0/−2) lies 1.93 eV above the valence-band top and 4.35 eV below the conduction-band bottom. It takes more than one electron at once, but there the charge −1 lies 0.04 eV higher, so near that a negative U isn't shown.", "Counting from the valence-band top, the study from r²SCAN's energies, in HSE06's gap of 5.2 eV, has (+1/0) at 0.79 eV; (0/−1) at 1.16 eV; (−1/−2) at 1.19 eV. That puts (+1/0) 4.42 eV, (0/−1) 4.05 eV and (−1/−2) 4.02 eV below HSE06's conduction-band bottom. That study's energy at a charge of −1 isn't plain r²SCAN's, whose self-interaction tends to spread a carrier. The trapped hole's energy is taken from its orbital, as calculated in the same structure without that carrier. Not all of that study's levels are settled.", "At a charge of −2, it has 7 O at 2.19 to 2.47 Å, where Zr had 7 O at 2.05 to 2.28 Å. At a charge of 0, it has 7 O at 2.18 to 2.44 Å, where Zr had 7 O at 2.05 to 2.28 Å, and one O atom has moved 1.4 Å off its site, and two O have formed a bond of 1.46 Å. At a charge of +1, with one unpaired electron and 89% of the atoms' spin on two O, it has 7 O at 2.22 to 2.52 Å, where Zr had 7 O at 2.05 to 2.28 Å, and lies 0.3 Å off the site, and one O atom has moved 1.6 Å off its site, and two O have formed a bond of 1.31 Å. At a charge of +2, it has 6 O at 2.14 to 2.58 Å, where Zr had 7 O at 2.05 to 2.28 Å (of which 1 O is now 2.75 Å away), and lies 0.3 Å off the site, and 2 O atoms have moved 1.0 to 1.3 Å off their sites, and two O have formed a bond of 1.26 Å.", "The defect's own relaxation in DD-RSH-CAM gained 0.60 eV at +2, 0.29 eV at +1, 0.04 eV at 0, 0.08 eV at −1 and 0.01 eV at −2. With self-interaction taken out, the study in r²SCAN traps a hole 1.19 eV from the valence-band top, at a charge of −1. Methods can differ by half an eV or more on such a carrier, even on one structure.", "The following capture's numbers are only for information, and aren't settled, since one of its two states isn't counted as stable. At a charge of 0 the defect can capture an electron from the conduction-band bottom, which frees 4.30 eV. The atoms then move, by 7.2 amu^½ Å in mass-weighted distance, and give 4.13 eV to phonons, so the emission peaks at 0.17 eV. Of that relaxation, 0.27 eV is the correction for the cell's size, mostly for the ions' polarisation beyond it. The motion and its forces are only those within the cell. By the forces that set off that motion, the phonons' mean energy is 27 meV, and so the Huang–Rhys factor is 156. That makes the band 0.78 eV wide at half its height in the cold, and 1.13 eV at 300 K. The two states' parabolas cross 0.00 eV up, which is the classical barrier to capture without light. Any error in DD-RSH-CAM's gap passes into these energies. This capture is at the level (0/−1), 1.97 eV above the valence-band top and 4.30 eV below the conduction-band bottom. That isn't among the levels above, since the state at a charge of −1 misses being stable by 0.04 eV where it comes nearest. In that state, with one unpaired electron and 72% of the atoms' spin on one O, it has 7 O at 2.17 to 2.50 Å, where Zr had 7 O at 2.05 to 2.28 Å.", "No charge more negative than −2 was calculated, so any level at which this Cd takes electrons into its own s shell is missing. This Cd has no valence electron left to give once the defect's charge is −2, so at 0 and +2 the further holes are on the host's atoms. Only the nearest neighbours are listed, so longer bonds may be left out.", "This defect has no settled list of stable charges in HSE06 or DD-RSH-CAM, so the functionals aren't compared on those, or on whether it has donor or acceptor levels. The one level that can be compared is (0/−2): HSE06 and DD-RSH-CAM put it 24% and 31% of the way up their gaps, and differ by 7% of the gap. Levels that aren't settled in HSE06 or DD-RSH-CAM are left out of this comparison, and the functionals may differ more on those. These results aren't independent: each hybrid starts from r²SCAN's structures and spins and tries no other charge, and r²SCAN takes HSE06's band edges.", "Across a series of dopants on Zr's site in this crystal, r²SCAN, HSE06 and DD-RSH-CAM mostly agree on the trend of the levels that all three give as values. Among 13 dopants, 30 pairs of those levels have the same charges and lie at least 5% of the gap apart in some functional, and all three put 29 of these pairs in the same order. That leaves out any level that one of them doesn't settle, on which they may agree less. On whether a dopant can turn positive, negative, both or neither anywhere in the gap, they agree for 10 of the 10 whose stable charges all three give."]}, "run_times": {"this_property": ["Our DFT code, r²SCAN DFPT permittivity and Born charges with their ground state (12 atoms, 72 k-points, further k-points of its own for the field's response): 9 s on 16 vCPUs (Intel Xeon).", "Our DFT code, RPA@r²SCAN dielectric matrix at one q-point with its ground state (12 atoms, 4 k-points, 1,272 empty bands, 150 eV screening cutoff): 15 s on 16 vCPUs (AMD EPYC).", "Our DFT code, DD-RSH-CAM single point (12 atoms, 40 k-points): 30 s on 16 vCPUs (Intel Xeon).", "Our DFT code, DD-RSH-CAM's screened stand-in single point with band energies (12 atoms, 40 k-points, bands at 5 k-points): 45 s on 16 vCPUs (AMD EPYC).", "Our DFT code, r²SCAN single point (12 atoms, 72 k-points): 8 s on 4 vCPUs (AMD EPYC).", "Our DFT code, HSE06 single point with band energies (12 atoms, 40 k-points, bands at 5 k-points): 29 s on 16 vCPUs (AMD EPYC).", "Our DFT code, r²SCAN single point with band energies (12 atoms, 126 k-points, bands at 4 k-points): 7 s on 4 vCPUs (AMD EPYC).", "Our DFT code, r²SCAN DFPT Γ-point phonons, permittivity and Born charges with their ground state (12 atoms, 72 k-points, further k-points of its own for the field's response): 28 s on 16 vCPUs (Intel Xeon).", "pydefect, finite-size charge corrections, 60 runs: 1 to 7 s each on 4 vCPUs, summing to 2.3 min.", "Its runs, timed or not, include those on the perfect crystal, and the semilocal search for the defect's structures."]}}